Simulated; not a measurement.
{"material": "amorphous Si₅₆Li₂₉Y₁₅ oxide", "family": "silicate glasses and oxynitrides", "design": {"base": "Si", "second": "Y", "second_percent": 15, "third": "Li", "third_percent": 29, "fourth": null, "fourth_percent": 0, "nitrogen": 0}, "nominal_atomic_percent": {"Li": 11.65, "O": 59.84, "Si": 22.49, "Y": 6.02}, "method": "One cell of this glass, which learned potentials quenched from the melt and DFT then relaxed. One cell's values scatter about the glass's. Springs kept the hot anions from pairing. So fast a quench leaves more disorder than a real glass has, and the composition may really crystallise or unmix. VASP then calculated the cells in r²SCAN+rVV10 at one k-point, without spin. A cell counts as relaxed if no force is over 0.15 eV/Å. A learned potential proposes how the ions follow a strain or a field, and directions in which it slides are pinned. That can leave one cell's modulus a fifth too high. The moduli are Voigt's averages, an upper bound. Neighbours are counted within 1.32 times the cation's usual distance to its three nearest anions, and their means are over the cations. The mean bond length averages each kind of bond's median. The formation energy is from the elements' crystals and molecules, whose runs had their own cutoff and k-meshes, with no correction. The electrons' responses are plain r²SCAN's. The spectrum is of independent electrons on a finer mesh, with the empty bands raised by HSE06's shift. Tauc's line is fitted where α is 30,000 to 200,000 per cm, and no gap is given where it ends well below the cells' lowest transitions. The index is at 633 nm, from ε∞ in a finite field, with that spectrum's dispersion.", "check_against_measurements": {"summary": "Against measurements on dense films and bulk glasses of oxides and oxynitrides, this method's mean error, and its root-mean-square error in a change, were: density 1% low and 5% (45 cases); Young's modulus 18% low and 21% (29 cases); index 1% high and 3% (34 cases); dielectric constant κ 3% low and 37% (76 cases); Tauc gap 13% low and 23% (31 cases, and 1 with no value). Over amorphous materials of all sorts, they were 1% high and 2% for 50 bond lengths, and 1% high and 13% for 53 coordination numbers. No formation energy or thermal conductivity was compared.", "properties": {"density": {"bar": "met", "least_change_taken_as_resolved": "12%"}, "Young's modulus": {"bar": "missed, with an error in a change of 21% (23% among films), against a bar of 11% and 64% for predicting no change", "least_change_taken_as_resolved": "26%"}, "refractive index": {"bar": "missed, with an error in a change of 4.1% among films, against a bar of 3.5% and 19% for predicting no change", "least_change_taken_as_resolved": "7%"}, "dielectric constant κ": {"bar": "missed, with an error in a change of 37% (45% among films), against a bar of 15% and 90% for predicting no change", "least_change_taken_as_resolved": "57%"}, "Tauc gap": {"bar": "missed, with an error in a change of 23%, against a bar of 9% and 39% for predicting no change", "least_change_taken_as_resolved": "26%"}, "mean bond length": {"bar": "missed, with an error in a change of 2.7% among films, against a bar of 2% and 22% for predicting no change", "least_change_taken_as_resolved": "4%"}, "mean coordination number": {"bar": "missed, with an error in a change of 13% (15% among films), against a bar of 10% and 69% for predicting no change", "least_change_taken_as_resolved": "17%"}}}, "atoms_in_the_cell": {"Li": 12, "O": 61, "Si": 23, "Y": 6}, "density_g_per_cm3": 2.903, "youngs_modulus_gpa": 75.411, "mean_coordination": 4.293, "mean_bond_length_angstrom": 1.848, "formation_energy_ev_per_atom": -2.997, "static_dielectric_constant": 7.296, "refractive_index": 1.612, "tauc_gap_ev": 6.529, "bulk_modulus_gpa": 55.492, "shear_modulus_gpa": 29.608, "electronic_dielectric_constant": 2.562, "hse06_gap_between_levels_at_gamma_ev": 5.837, "failures": [], "structure_from_the_learned_potential": {"cubic_cell_side_angstrom": 10.878, "positions_angstrom": {"Li": [[3.37, 6.116, 8.075], [1.524, 7.548, 5.521], [1.242, 5.64, 3.486], [3.503, 9.354, 9.794], [8.247, 9.361, 0.943], [6.055, 5.608, 3.655], [2.421, 2.421, 3.63], [1.15, 4.578, 0.134], [1.814, 10.574, 5.128], [5.165, 1.03, 8.249], [2.458, 3.578, 8.924], [10.727, 7.893, 0.055]], "O": [[3.091, 1.318, 0.645], [1.918, 5.318, 8.835], [7.63, 10.607, 10.439], [6.997, 7.357, 8.628], [10.834, 1.245, 6.174], [9.742, 2.281, 8.598], [7.173, 1.59, 8.521], [8.809, 6.02, 5.771], [4.481, 9.904, 0.35], [7.192, 3.335, 6.256], [7.956, 2.448, 10.589], [2.337, 5.15, 1.401], [8.005, 4.361, 8.707], [10.644, 9.229, 4.506], [7.999, 9.684, 3.435], [10.369, 9.148, 1.814], [3.018, 8.915, 4.408], [9.61, 3.352, 2.055], [5.54, 2.554, 4.266], [0.578, 0.404, 0.434], [4.894, 2.076, 6.691], [2.503, 2.154, 7.705], [0.49, 6.063, 5.218], [5.427, 1.326, 10.38], [5.422, 7.283, 10.792], [10.485, 9.913, 8.24], [5.21, 1.035, 2.091], [5.852, 9.264, 4.954], [5.994, 8.438, 2.28], [10.427, 0.685, 2.853], [10.305, 3.917, 6.41], [3.228, 6.597, 6.209], [5.17, 5.593, 8.578], [7.161, 7.208, 4.191], [1.293, 2.688, 10.165], [6.935, 0.787, 5.519], [8.014, 4.877, 3.567], [10.714, 5.904, 10.37], [3.176, 3.904, 5.926], [1.114, 2.408, 1.972], [0.639, 3.067, 4.193], [9.344, 2.217, 4.353], [1.815, 10.116, 2.455], [7.978, 5.22, 1.028], [5.349, 5.376, 5.357], [10.415, 6.183, 7.788], [4.244, 3.5, 2.313], [4.936, 6.015, 2.087], [8.017, 9.659, 6.527], [4.242, 7.999, 8.562], [6.909, 3.049, 2.132], [1.028, 7.849, 9.183], [2.054, 10.307, 8.986], [3.146, 5.381, 3.834], [8.97, 8.156, 10.434], [1.202, 7.621, 2.991], [3.422, 8.035, 1.8], [2.814, 1.327, 5.143], [9.581, 7.008, 3.242], [5.439, 10.203, 7.296], [1.72, 8.969, 6.795]], "Si": [[8.316, 2.796, 8.973], [10.594, 8.265, 3.249], [3.277, 2.305, 6.31], [5.438, 7.087, 9.155], [10.573, 2.389, 2.95], [1.098, 9.229, 8.274], [4.517, 0.548, 0.671], [8.15, 4.079, 2.101], [7.028, 1.179, 10.146], [1.565, 1.77, 0.546], [3.738, 5.318, 5.372], [10.353, 5.539, 6.287], [10.508, 2.649, 5.451], [6.764, 8.723, 3.674], [6.195, 2.258, 5.705], [8.489, 6.285, 4.181], [3.613, 5.018, 2.282], [5.497, 2.515, 2.67], [2.487, 8.681, 2.935], [6.545, 10.206, 6.159], [0.662, 6.24, 9.018], [4.926, 7.555, 1.428], [0.367, 10.546, 1.855]], "Y": [[8.526, 6.077, 10.109], [9.226, 10.845, 4.924], [8.392, 9.346, 8.796], [3.887, 8.71, 6.472], [6.764, 5.25, 7.06], [0.665, 1.213, 8.442]]}}, "structure_relaxed_by_dft": {"cubic_cell_side_angstrom": 10.859, "positions_angstrom": {"Li": [[3.357, 6.117, 8.054], [1.525, 7.545, 5.487], [1.24, 5.613, 3.451], [3.494, 9.323, 9.782], [8.233, 9.348, 0.969], [6.033, 5.589, 3.637], [2.426, 2.414, 3.619], [1.111, 4.558, 0.149], [1.741, 10.559, 5.148], [5.142, 1.049, 8.261], [2.487, 3.575, 8.942], [10.709, 7.868, 0.067]], "O": [[3.083, 1.293, 0.626], [1.906, 5.306, 8.809], [7.624, 10.596, 10.446], [6.985, 7.349, 8.58], [10.843, 1.231, 6.156], [9.727, 2.277, 8.542], [7.157, 1.589, 8.516], [8.794, 6.012, 5.761], [4.497, 9.866, 0.356], [7.22, 3.33, 6.249], [7.975, 2.456, 10.569], [2.316, 5.142, 1.404], [7.994, 4.362, 8.693], [10.637, 9.213, 4.499], [7.993, 9.664, 3.427], [10.341, 9.131, 1.807], [3.017, 8.887, 4.391], [9.596, 3.34, 2.046], [5.54, 2.571, 4.262], [0.56, 0.407, 0.422], [4.904, 2.095, 6.684], [2.531, 2.146, 7.718], [0.49, 6.053, 5.186], [5.428, 1.334, 10.392], [5.446, 7.268, 10.761], [10.458, 9.908, 8.243], [5.18, 1.016, 2.115], [5.837, 9.249, 4.948], [5.987, 8.425, 2.272], [10.413, 0.68, 2.855], [10.301, 3.917, 6.405], [3.214, 6.604, 6.193], [5.164, 5.573, 8.557], [7.137, 7.188, 4.186], [1.288, 2.693, 10.152], [6.927, 0.787, 5.508], [8.0, 4.849, 3.566], [10.674, 5.891, 10.354], [3.16, 3.907, 5.931], [1.124, 2.391, 1.978], [0.646, 3.07, 4.189], [9.33, 2.216, 4.352], [1.814, 10.094, 2.431], [7.953, 5.213, 1.034], [5.343, 5.363, 5.355], [10.392, 6.19, 7.768], [4.237, 3.49, 2.301], [4.929, 6.005, 2.065], [8.003, 9.635, 6.518], [4.23, 7.982, 8.538], [6.902, 3.012, 2.114], [1.019, 7.837, 9.176], [2.061, 10.288, 8.969], [3.147, 5.371, 3.825], [8.944, 8.146, 10.424], [1.196, 7.602, 2.97], [3.414, 8.014, 1.778], [2.816, 1.322, 5.144], [9.553, 6.993, 3.231], [5.423, 10.2, 7.294], [1.689, 8.964, 6.776]], "Si": [[8.308, 2.795, 8.945], [10.571, 8.246, 3.239], [3.284, 2.31, 6.309], [5.433, 7.075, 9.125], [10.558, 2.385, 2.951], [1.086, 9.216, 8.265], [4.513, 0.533, 0.682], [8.132, 4.059, 2.095], [7.03, 1.188, 10.148], [1.562, 1.762, 0.544], [3.729, 5.316, 5.367], [10.341, 5.538, 6.27], [10.499, 2.646, 5.448], [6.75, 8.708, 3.668], [6.205, 2.266, 5.695], [8.465, 6.265, 4.171], [3.606, 5.01, 2.271], [5.484, 2.504, 2.668], [2.484, 8.661, 2.916], [6.53, 10.189, 6.154], [0.649, 6.229, 9.003], [4.924, 7.55, 1.407], [0.362, 10.527, 1.846]], "Y": [[8.484, 6.076, 10.097], [9.21, 10.826, 4.922], [8.368, 9.334, 8.79], [3.858, 8.726, 6.457], [6.766, 5.248, 7.044], [0.678, 1.219, 8.422]]}}, "run_times": ["melt and quench on the learned potential PET-MAD-S 1.6 (with VASP's single points, to correct its pressure), 6 runs (100 to 102 atoms): 3,587 to 6,540 s each on 4 vCPUs (AMD EPYC, Intel Xeon).", "r²SCAN+rVV10 relaxation in VASP, 6 runs (100 to 102 atoms): 221 to 1,115 s each on 16 vCPUs (AMD EPYC, Intel Xeon).", "r²SCAN response to a field in VASP, 4 runs (102 atoms): 1,320 to 1,539 s each on 16 vCPUs (AMD EPYC, Intel Xeon).", "r²SCAN+rVV10 force constants in VASP, 4 runs (102 atoms): 397 to 721 s each on 16 vCPUs (AMD EPYC, Intel Xeon).", "r²SCAN+rVV10 elastic constants in VASP, 6 runs (100 to 102 atoms): 611 to 1,401 s each on 16 vCPUs (AMD EPYC, Intel Xeon).", "HSE06 levels in VASP, 4 runs (102 atoms): 133 to 190 s each on 16 vCPUs (AMD EPYC).", "r²SCAN optical spectrum in VASP, 4 runs (102 atoms): 588 to 1,184 s each on 16 vCPUs (AMD EPYC, Intel Xeon)."]}